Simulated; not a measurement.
{"fragment": "SiH3SiHSiH3", "formula": "Si3H7", "covered_by": "N(CH3)2*, 5 in the cell, or 3.7 a nm²", "face": "C54-TiSi₂(111)", "about": "Part of a network of reactions for the thermal atomic layer deposition of TiSi2 on itself. The slab was cut from the crystal at rev-vdW-DF2's lattice (a = 4.805, b = 8.267, c = 8.541 Å), and is 6.9 Å thick, with its lowest 42% of atoms held and Si outermost. In rev-vdW-DF2 it had the lowest surface energy of 26 endings of 9 low-index faces that aren't polar, each in its smallest cell, at chemical potentials midway between those of the film's equilibria with its two neighbouring solids. In rev-vdW-DF2's tests of this slab with Cl, CO and an adatom, a finer k-mesh than the energies' moved an energy of adsorption by up to 0.01 eV (1.1%), a wider cell (where the site was the same) by 0.006 eV (0.5%), and more held layers by 0.04 eV (3.5%), where the percentages are of those energies' mean size. The film is taken to be this form of the crystal, though it may grow in another, or be amorphous.", "method": "Plane-wave PAW DFT in our DFT code. rev-vdW-DF2 made the structures and vibrations, from starts that learned potentials proposed, and r²SCAN+rVV10, optB88-vdW and RPBE are single points on those structures. optB88-vdW is close kin to rev-vdW-DF2, so their agreement shows little. RPBE has no dispersion, so it binds large fragments too weakly, to the slab and to each other. A star marks what is adsorbed. Energies are electronic, with no zero-point energy unless they say so. PET-MAD ran with D3 dispersion. The slab is Ti24Si48, with its lowest 30 atoms held, in a cell of 1.36 nm² by 25 Å, with a dipole correction. Its k-mesh is 2×2 shifted for structures and 3×3 for energies, which are extrapolated from a Gaussian smearing of 0.2 eV. Each energy had a search for lower electronic states. rev-vdW-DF2's also tested for a magnet, and the other methods have spin only where it found one. In a bond or a structure the slab's atoms are marked (s) and the layer's (l), and z is from the slab's highest atom under the layer alone. Atoms count as bonded within 1.22 times the sum of their covalent radii plus 0.1 Å, and hollows of different stacking aren't told apart. Wavenumbers are with the slab held still, so by the reduced mass the stretch of a bond to one of its atoms is too low, by up to about half where that atom is much the lighter. The layer is held still too, so the stretch of a heavy atom's bond to one of its light atoms can be several times too low. The layer's copies are spectators, and whatever the equation names is added to them. Every structure has that same count, which stay whole on the slab but are arranged anew, and its energy is taken against the layer alone, as its own search arranged it, which needn't be the lowest way. What is added can squeeze the spectators into the rest of a small cell, which can cost more than on a wide face at this coverage. Only a metal atom that is added, bare or in a complex, may bond to spectators, and not if one of its ligands is their like. Any other bond to one counts as another species, and so as another step. Whether such a layer would form, or last at a process's temperature, isn't tested here.", "the_layer_alone_in_rev-vdW-DF2": {"copies_by_their_bonds": {"N to 1 Si and 1 Ti": 3, "N to 1 Si": 2}}, "known_errors": ["Against 9 binding energies of H, O and small molecules on Ru, Rh and Ir, derived from measurements, the mean absolute error was 0.33 eV (29% of the mean size) in rev-vdW-DF2, 0.49 (43%) in r²SCAN+rVV10, 0.33 (29%) in optB88-vdW and 0.29 (25%) in RPBE. In rev-vdW-DF2, all of them were too strong. RPBE's error is mostly that of NH₃ and two alkanes, which it binds too weakly or not at all. In rev-vdW-DF2, 7 differences between them of over 0.2 eV (0.61 on average) were 25% off, and 100% had the right sign. So rev-vdW-DF2 missed our pass mark (0.2 eV and 25%, with differences under 50% off and 85% right in sign). Trends between faces are barely tested. No measured case had a halogen, a precursor or a large ligand, or was on Mo or a compound.", "That check is of clean faces. Among spectators only two values were checked, water's binding among O on Ru and CO's barrier to burning among O on Rh (with 0.44 of a layer, against the measured 0.5), and the mean absolute error was 0.18 eV (20% of the mean size) in rev-vdW-DF2, 0.33 (37%) in r²SCAN+rVV10, 0.18 (21%) in optB88-vdW and 0.27 (30%) in RPBE. These are too few for a pass.", "A lower arrangement may exist. A fragment that is no step's reactant has seldom had such a start.", "Of 161 random states and tops on covered faces, a search twice as long from another seed found one lower by over 0.1 eV for 29 (18%), by 1.12 eV at most, and only a higher one for 25. It found one for 1 of the 2 that had none.", "In 14 random cases with no spin in the narrower cells, VASP's r²SCAN+rVV10 gave the saddles' heights over their two ends within 0.008 eV of this program's on average (1.0% of their mean size), and 0.04 eV at worst."], "search": "The learned potential PET-MAD relaxed 68 starts, and then 48 changes to the lowest. Some were set aside, as it broke up (6 starts); one of the slab's atoms left its site (1 start). Another learned potential relaxed the lowest again. DFT relaxed 5 of the proposed structures.", "reaction": "3 SiH4(g) → SiH3SiHSiH3* + 2.5 H2(g)", "its_energy_eV": {"covered": {"rev-vdW-DF2": 0.15, "r²SCAN+rVV10": 0.28, "optB88-vdW": 0.07, "RPBE": 1.84, "range": "1.77 eV, 303% of their mean size (0.21 eV without RPBE)", "signs": "agree"}, "clean": {"rev-vdW-DF2": -0.74, "r²SCAN+rVV10": -0.67, "optB88-vdW": -0.7, "RPBE": 0.26}}, "rise_from_the_clean_face_eV": {"rev-vdW-DF2": 0.89, "r²SCAN+rVV10": 0.95, "optB88-vdW": 0.77, "RPBE": 1.58, "range": "0.81 eV, 77% of their mean size (0.18 eV without RPBE)", "signs": "agree"}, "in_rev-vdW-DF2": {"bonded": "Si to 1 Si and 1 Ti", "bonded_on_the_clean_face": "Si to 1 Si and 1 Ti", "bonds_to_the_slab_Å": {"Si5–Si(s)": [2.73], "Si5–Ti(s)": [2.74]}, "own_bonds_Å": {"Si1–H2": 1.5, "Si1–H3": 1.5, "Si1–H4": 1.5, "Si1–Si5": 2.4, "Si5–H6": 1.51, "Si5–Si7": 2.38, "Si7–H8": 1.5, "Si7–H9": 1.5, "Si7–H10": 1.5}, "bader_charge_e": -0.39, "bader_charges_e": {"Si1": 1.77, "Si5": 0.59, "Si7": 1.82}, "work_function_eV": {"the_layer_alone": 3.29, "with_it": 3.92}, "wavenumbers_cm-1": "65 72 81 100 104 139 148 183 196 368 378 422 446 466 511 655 671 830 852 898 911 916 923 2054 2085 2101 2125 2126 2137 2147", "to_the_nearest_spectators_Å": ["H6–H(l) 1.94", "H4–H(l) 2.24", "H6–H(l) 2.44"], "structure_Å": "Si1 0.00 0.00 2.94; H2 0.33 0.43 4.35; H3 -1.35 0.58 2.64; H4 -0.16 -1.49 3.01; Si5 1.76 0.69 1.47; H6 2.64 -0.47 1.85; Si7 2.48 2.33 3.04; H8 3.56 3.27 2.58; H9 1.33 3.19 3.46; H10 3.01 1.64 4.27; Ti(s) 1.71 1.26 -1.21; Si(s) 0.02 -0.42 -0.31; H(l) 4.40 -0.85 2.56; H(l) -1.08 -3.25 1.97; H(l) 3.00 -2.63 2.93"}, "notes_on_the_results": {"doubts": ["SiH3SiHSiH3*, with the layer, moves an atom of the slab by about 0.92 Å, so it doesn't simply lie on the face as that was cut."]}, "run_times": ["a search for a fragment's layers with the learned potential PET-MAD (180 atoms): 5,243 s on 16 vCPUs (AMD EPYC).", "anneals by molecular dynamics, and relaxations with a learned potential, and not DFT (117 atoms): 127 s on one shared H100.", "relaxations with a learned potential, and not DFT, 2 runs (117 to 127 atoms): 2 s each on one shared H100.", "rev-vdW-DF2 relaxation of a slab in our DFT code, 10 runs (117 to 127 atoms): 112 to 373 s each on 16 vCPUs (AMD EPYC, Intel Xeon).", "rev-vdW-DF2 single point on a slab in our DFT code, with a search for lower electronic states, 3 runs (117 to 127 atoms): 78 to 403 s each on 16 vCPUs (AMD EPYC, Intel Xeon).", "a search for a fragment's poses with the learned potential PET-MAD (82 atoms): 476 s on 16 vCPUs (AMD EPYC).", "a search for a fragment's poses among spectators with the learned potential PET-MAD (127 atoms): 806 s on 16 vCPUs (Intel Xeon).", "r²SCAN+rVV10 single point on a slab in our DFT code, with a search for lower electronic states, 2 runs (117 to 127 atoms): 139 to 179 s each on 16 vCPUs (AMD EPYC).", "optB88-vdW single point on a slab in our DFT code, with a search for lower electronic states, 2 runs (117 to 127 atoms): 54 to 63 s each on 16 vCPUs (AMD EPYC).", "RPBE single point on a slab in our DFT code, with a search for lower electronic states, 2 runs (117 to 127 atoms): 40 to 45 s each on 16 vCPUs (AMD EPYC).", "rev-vdW-DF2 force constants of an adsorbate by finite differences in our DFT code, 2 runs (127 atoms): 340 to 663 s each on 16 vCPUs (AMD EPYC, Intel Xeon)."]}